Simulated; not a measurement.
{"formula": "ZrH2", "space_group": "I4/mmm", "property": "relaxed structure and formation energy", "method": {"name": "r²SCAN", "program": "dft", "known_error": "On compounds other than oxides and halides in our tests, it missed measured formation enthalpies by 0.06 eV per atom and volumes by 1.6% on average. Its competing phases and elements may have used any of our builds. Put on one zero, their energies agreed within 0.13 meV per atom in nine of ten, but about one magnetic run in fifty ended in another state."}, "notes": ["The hull is built from a list of measured and predicted phases of these elements, in the same method. Most of those were relaxed by a learned potential and then loosely by DFT, which in a few left the potential's cell as it was.", "In our tests the cohesive energies of 22 transition metals missed by 0.4 eV per atom on average, and a compound carries its elements' errors in proportion.", "The states at the Fermi level are averaged over about 0.1 eV.", "The formation energy leaves out zero-point energy, which matters with so much hydrogen.", "The formation energy is relative to ω-Zr (lower in r²SCAN than its usual form) and H₂ molecules."], "structure": {"cell": {"a": 3.521, "c": 4.433}, "sites": [["Zr", "2a", 0, 0, 0], ["H", "4d", 0, 0.5, 0.25]], "relaxed_in": "r²SCAN", "before_relaxation": {"source": "a measured one, of the deuterated compound, from the Crystallography Open Database", "space_group": "I4/mmm", "cell": {"a": 3.506, "c": 4.455}, "sites": [["Zr", "2a", 0, 0, 0], ["H", "4d", 0, 0.5, 0.25]]}}, "values": {"formation_energy_eV_per_atom": -0.633, "energy_above_hull_meV_per_atom": 0, "cohesive_energy_eV_per_atom": 4.09, "band_gap_eV": 0.0, "states_at_fermi_level_per_eV_per_atom": 0.18, "unenhanced_sommerfeld_coefficient_mJ_per_K2_per_mol_of_atoms": 0.43, "density_g_per_cm3": 5.64, "volume_Å3_per_atom": 9.16, "magnetic_order": "none", "dimensions_of_bonding": 3, "is_polar": false, "nearest_neighbours_Å": {"Zr–H": 2.08}, "neighbours": {"Zr": "8 H at 2.08 Å and 12 Zr (8 at 3.33 and 4 at 3.52 Å) [ZrH₈ cube]", "H": "4 Zr at 2.08 Å"}, "lowest_mixture_of_other_formulas": [{"formula": "Zr4H7", "space_group": "P-43m", "share_of_atoms": 0.611, "formation_energy_eV_per_atom": -0.602, "structure_is_by_analogy": true}, {"formula": "Zr2H5", "space_group": "R-3m", "share_of_atoms": 0.389, "formation_energy_eV_per_atom": -0.532, "structure_is_from": "OQMD"}], "energy_above_that_mixture_meV_per_atom": -58}, "measured": ["Measured at an unlisted temperature: a = 3.506 Å and c = 4.455 Å (Riabov et al., Journal of Alloys and Compounds 296, 312, 2000; COD 1521837). That crystal had deuterium in place of hydrogen. The relaxed volume is 0.4% larger.", "The measured enthalpy of formation is −0.574 eV per atom, at 298 K, by solution calorimetry, taken here to be of the form with space group I4/mmm (Turnbull, Australian Journal of Chemistry, 1964).", "The measured heat capacity is 10.33 J/(K·mol of atoms), at 298 K, from a thermochemical table (quoted by the CRC Handbook of Chemistry and Physics, 2000).", "The measured standard entropy is 11.67 J/(K·mol of atoms), at 298 K, from a thermochemical table (quoted by the CRC Handbook of Chemistry and Physics, 2000).", "The measured linear thermal expansion is 9.3 × 10⁻⁶/K, from 297 to 573 K, by X-ray diffraction, on a polycrystal (Kempter et al., Journal of Chemical Physics, 1960). Expansion usually quickens as a crystal warms, so a value that takes in higher temperatures tends to lie above the one at 300 K.", "A measured enthalpy of formation is usually for about 298 K, and from the elements in their standard states. It includes zero-point motion and the heat that the compound and its elements take up from 0 K, which a calculated formation energy leaves out.", "Measured: cohesive energy 4.19 eV per atom.", "Measured: density 5.6 g/cm³ (298 K).", "Measured: density 5.62 g/cm³ (tetragonal, 298 K).", "Measured: formation enthalpy -169 kJ/mol (single crystal, 298 K).", "Measured: formation enthalpy -0.5623 eV/atom (298 K, oxygen combustion calorimetry).", "Measured: volume 9.25 Å³/atom (diffraction).", "Measured: volume 9.13 Å³/atom (diffraction).", "Measured: volume 9.09 Å³/atom (diffraction)."], "notes_on_the_results": {"notes": ["DFT reaches this structure both by itself and after a learned potential has taken the relaxation's first steps. No distortion of lower symmetry was looked for, except any that an order of spins or orbitals brings, so the crystal may be unstable against one.", "Through its 8 H, Zr shares edges with 12 Zr.", "Another structure of this formula, one from the Materials Project in space group Fm-3m, lies 10 meV per atom above the crystal.", "The relaxed crystal is itself among the listed phases, one from the Materials Project, and the Materials Project or the COD lists a sample in its space group.", "No lower state came from starting with parallel spins.", "Its electrons could fill whole bands, but these overlap the next by at least 1.01 eV."]}, "run_times": {"relaxation_and_ground_state": ["r²SCAN single point, 5 runs (3 atoms): from 2 s (7×7×7 k-mesh, spin-polarised) to 5 s (11×11×11 k-mesh, spin-polarised, light settings) on 4 vCPUs, summing to 18 s.", "r²SCAN relaxation, 3 runs (3 atoms): from 4 s (11×11×11 k-mesh, 7 steps) to 22 s (20×20×20 k-mesh, 6 steps) on 4 vCPUs (Intel Xeon), summing to 30 s.", "r²SCAN single point with band energies (3 atoms, 12×12×12 k-mesh, bands at 641 k-points): 4 s on 4 vCPUs (AMD EPYC 9R45).", "Together these used 3.5 vCPU-minutes."]}}